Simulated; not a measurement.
{"formula": "Y2Mg7", "space_group": "Cmcm", "property": "electric field gradients and quadrupole couplings", "method": {"name": "r²SCAN", "program": "dft", "known_error": "In our tests on 74 crystals, 83 quadrupole couplings of various elements lay typically 10% from the measured ones, and within 25% four times in five, though small ones can be far off."}, "notes": ["The gradients are for atoms at rest. Vzz is the tensor's principal value of largest size. A coupling is the size of eQVzz/h, for the isotope's tabulated quadrupole moment Q (Stone, IAEA, INDC(NDS)-0833, 2021). A site's number counts its element's sites in the structure's order."], "caution": "Some of these results are doubtful; see the notes after them.", "values": {"sites": {"Y": {"Vzz_1e21_V_per_m2": -2.02, "asymmetry": 0.43}, "Mg1": {"Vzz_1e21_V_per_m2": -0.87, "asymmetry": 0.13, "Vzz_axis": "along b", "isotope": "25Mg", "quadrupole_coupling_size_MHz": 4.17, "highest_NQR_line_MHz": 1.25}, "Mg2": {"Vzz_1e21_V_per_m2": -0.78, "asymmetry": 0.15, "Vzz_axis": "at 62° to its shortest bond (to Mg)", "isotope": "25Mg", "quadrupole_coupling_size_MHz": 3.74, "highest_NQR_line_MHz": 1.12}, "Mg3": {"Vzz_1e21_V_per_m2": -0.33, "asymmetry": 0.44, "Vzz_axis": "at 44° to its shortest bond (to Mg)", "isotope": "25Mg", "quadrupole_coupling_size_MHz": 1.6, "highest_NQR_line_MHz": 0.462}}}, "structure": {"cell": {"a": 10.084, "b": 5.932, "c": 14.968}, "sites": [["Y", "8f", 0, 0.1622, 0.1241], ["Mg", "4c", 0, 0.6664, 0.25], ["Mg", "8g", 0.2482, 0.4136, 0.25], ["Mg", "16h", 0.1614, 0.3297, 0.5756]], "relaxed_in": "r²SCAN", "starting_structure": "a guess, made by putting other elements into another crystal's structure, and relaxing or resizing it with learned potentials"}, "ground_state": {"method": "r²SCAN", "program": "dft", "energy_above_hull_meV_per_atom": 0, "magnetic_order": "none"}, "notes_on_the_results": {"notes": ["At Y, a coarser mesh of k-points may change the gradient by up to a quarter, or by 0.04 × 10²¹ V/m² where it is small.", "The remaining notes are on the crystal's structure and ground state.", "Learned potentials relaxed some other structures of this formula and put them higher, and DFT didn't calculate them, so one may still be lower."]}, "run_times": {"this_property": ["r²SCAN single point with electric field gradients, 2 runs (18 atoms): 7 s (252 k-points) and 21 s (512 k-points) on 16 vCPUs (AMD EPYC)."]}}